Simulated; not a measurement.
{"step": "(CH3)2NNH2* → CH3N(CH2)NH2* + H*", "covered_by": "NH*, 8 in the cell, or 7.8 a nm²", "face": "Ir(111)", "about": "Part of a network of reactions for the thermal atomic layer deposition of Ir on itself. The slab was cut from the crystal at rev-vdW-DF2's lattice (a = 3.859 Å), and is 11.1 Å thick, with its lowest 67% of atoms held. In rev-vdW-DF2's tests of this slab with Cl, CO and an adatom, a finer k-mesh than the energies' moved an energy of adsorption by up to 0.02 eV (1.0%), a wider cell (where the site was the same) by 0.05 eV (2.3%), and more held layers by 0.06 eV (2.9%), where the percentages are of those energies' mean size.", "method": "Plane-wave PAW DFT in our DFT code. rev-vdW-DF2 made the structures and vibrations, from starts that learned potentials proposed, and r²SCAN+rVV10, optB88-vdW and RPBE are single points on those structures. optB88-vdW is close kin to rev-vdW-DF2, so their agreement shows little. RPBE has no dispersion, so it binds large fragments too weakly, to the slab and to each other. A star marks what is adsorbed. Energies are electronic, with no zero-point energy unless they say so. PET-MAD ran with D3 dispersion. The slab is Ir96, with its lowest 64 atoms held, in a cell of 1.03 nm² by 30 Å, with a dipole correction. Its k-mesh is 2×2 shifted for structures and 3×3 shifted for energies, which are extrapolated from a Gaussian smearing of 0.2 eV. Each energy had a search for lower electronic states. rev-vdW-DF2's also tested for a magnet, and the other methods have spin only where it found one. In a bond or a structure the slab's atoms are marked (s) and the layer's (l), and z is from the slab's highest atom under the layer alone. Atoms count as bonded within 1.22 times the sum of their covalent radii plus 0.1 Å, and hollows of different stacking aren't told apart. Wavenumbers are with the slab held still, so by the reduced mass the stretch of a bond to one of its atoms is too low, by up to about half where that atom is much the lighter. The layer is held still too, so the stretch of a heavy atom's bond to one of its light atoms can be several times too low. The layer's copies are spectators, and whatever the equation names is added to them. Every structure has that same count, which stay whole on the slab but are arranged anew, and its energy is taken against the layer alone, as its own search arranged it, which needn't be the lowest way. What is added can squeeze the spectators into the rest of a small cell, which can cost more than on a wide face at this coverage. Only a metal atom that is added, bare or in a complex, may bond to spectators, and not if one of its ligands is their like. Any other bond to one counts as another species, and so as another step. Whether such a layer would form, or last at a process's temperature, isn't tested here. Each reactant and product is at its lowest found, in a cell of its own with the whole layer.", "the_layer_alone_in_rev-vdW-DF2": {"copies_by_their_bonds": {"N to 3 Ir": 8}}, "search": "The learned potential PET-MAD began 18 scans and 40 guesses with the bonds half made, tried tops in 112 further arrangements of the spectators, and refined the lowest. DFT tried 2 of its lowest paths, and a lower one may exist. Moves between sites, of the spectators too, are taken to be faster than the step.", "known_errors": ["Against 15 barriers of small molecules on Ru, Rh, Ir and NiAl, derived from measurements (three are those of functionals that match molecular beams, one of them RPBE), the mean absolute error was 0.41 eV (46% of the mean size) in rev-vdW-DF2, 0.50 (55%) in r²SCAN+rVV10, 0.35 (39%) in optB88-vdW and 0.16 (18%) in RPBE. On average rev-vdW-DF2 put the 7 from the gas 0.56 eV (77%) too low, the 5 splittings on the surface 0.29 eV (31%) too low and the 3 recombinations 0.28 eV (22%) too high. In rev-vdW-DF2, 29 differences between them of over 0.2 eV (0.87 on average) were 58% off, and 86% had the right sign. So rev-vdW-DF2 missed our pass mark (0.2 eV and 25%, with differences under 50% off and 85% right in sign). RPBE met it. Trends between faces are barely tested. No measured case had a halogen, a precursor or a large ligand, or was on Mo or a silicide.", "That check is of clean faces. Among spectators only two values were checked, water's binding among O on Ru and CO's barrier to burning among O on Rh (with 0.44 of a layer, against the measured 0.5), and the mean absolute error was 0.18 eV (20% of the mean size) in rev-vdW-DF2, 0.33 (37%) in r²SCAN+rVV10, 0.18 (21%) in optB88-vdW and 0.27 (30%) in RPBE. These are too few for a pass.", "A lower arrangement may exist. A fragment that is no step's reactant has seldom had such a start.", "Of 161 random states and tops on covered faces, a search twice as long from another seed found one lower by over 0.1 eV for 29 (18%), by 1.12 eV at most, and only a higher one for 25. It found one for 1 of the 2 that had none.", "In 14 random cases with no spin in the narrower cells, VASP's r²SCAN+rVV10 gave the saddles' heights over their two ends within 0.008 eV of this program's on average (1.0% of their mean size), and 0.04 eV at worst."], "outcome": "The top is a saddle that was converged on DFT's forces, with a negative curvature along its mode. DFT relaxations from its two sides gave the structures before and after it. Those could stop at 0.05 eV/Å, so either may be a shelf and no true minimum.", "top_above_the_reactants_eV": {"covered": {"rev-vdW-DF2": 1.43, "r²SCAN+rVV10": 1.29, "optB88-vdW": 1.54, "RPBE": 1.91, "range": "0.62 eV, 40% of their mean size (0.25 eV without RPBE)"}, "clean": {"rev-vdW-DF2": 0.74, "r²SCAN+rVV10": 0.77, "optB88-vdW": 0.8, "RPBE": 0.68}}, "top_above_the_free_molecule_eV": {"covered": {"r²SCAN+rVV10": 0.43, "optB88-vdW": 0.68, "RPBE": 1.83, "signs": "agree"}, "clean": {"rev-vdW-DF2": -1.11, "r²SCAN+rVV10": -1.43, "optB88-vdW": -1.03, "RPBE": 0.22}}, "rise_of_the_top_from_the_clean_face_eV": {"rev-vdW-DF2": 1.77, "r²SCAN+rVV10": 1.86, "optB88-vdW": 1.71, "RPBE": 1.61, "range": "0.25 eV, 14% of their mean size (0.15 eV without RPBE)", "signs": "agree"}, "rates": {"about": "By transition-state theory, at kT/h over the highest in free energy of the top and the two sides, with no tunnelling, diffusion or count of equivalent paths. Where two fragments meet, a constant is per site, and is to be multiplied by both coverages. The adsorbate's atoms vibrate harmonically on a rigid slab, with imaginary modes and those under 50 cm⁻¹ raised to that, which understates the entropy of what is loosely bound. They leave out the layer's own vibrations and the entropy of its arrangements. The products apart have no energy here, so no rise to them is counted.", "°C": [200, 300, 400], "forward": {"rev-vdW-DF2_zero_point_change_to_the_top_eV": -0.16, "rev-vdW-DF2_prefactor_over_the_top_at_300_°C_per_s": "2.3e+12", "log10_rate_constant_per_s": {"rev-vdW-DF2": [-1.2, 1.2, 2.9], "r²SCAN+rVV10": [0.2, 2.4, 3.9], "optB88-vdW": [-2.3, 0.3, 2.1], "RPBE": [-6.3, -3.0, -0.6], "range": [6.5, 5.4, 4.5], "range_without_RPBE": [2.5, 2.1, 1.8]}}, "from_the_gas": {"about": "Of an ideal gas that is trapped at every collision, and then either leaves or takes this step, on 15 sites a nm². It assumes a free way to where the path begins, which may be a ready hole in the layer, so the real chance may be orders of magnitude lower.", "collisions_per_site_and_s_at_10_Pa": [10000.0, 9500.0, 8700.0], "log10_chance_per_collision_if_the_way_in_is_free": {"rev-vdW-DF2": [-10.2, -9.0, -8.2], "r²SCAN+rVV10": [-7.7, -7.0, -6.4], "optB88-vdW": [-10.4, -9.2, -8.3], "RPBE": [-22.6, -19.3, -16.9], "range": [14.9, 12.3, 10.5], "range_without_RPBE": [2.7, 2.2, 1.9]}}}, "in_rev-vdW-DF2": {"apart": {"(CH3)2NNH2*": "it lies clear of the slab", "H*": "H to 1 Ir"}, "along_the_path": {"before": {"eV_against_the_top_on_the_structures_mesh": -1.25, "parting_C1–H3_Å": 1.1, "bonded": "no bond to the slab"}, "top": {"eV_against_the_top_on_the_structures_mesh": 0.0, "parting_C1–H3_Å": 1.53, "bonded": "C to 1 Ir; H to 1 Ir"}, "after": {"eV_against_the_top_on_the_structures_mesh": -0.4, "parting_C1–H3_Å": 2.28, "bonded": "C to 1 Ir; H to 3 Ir"}}, "at_the_top": {"bonds_to_the_slab_Å": {"C1–Ir(s)": [2.33], "H3–Ir(s)": [1.69]}, "own_bonds_Å": {"C1–N5": 1.46, "N5–C6": 1.46, "N5–N10": 1.43}, "bader_charge_e": -0.06, "bader_charges_e": {"C1": 0.19, "N5": -0.64, "C6": 0.33, "N10": -0.65}, "work_function_eV": {"the_layer_alone": 2.9, "with_it": 2.41}, "wavenumbers_cm-1": "891i 57 67 78 132 171 210 277 314 427 448 496 603 782 805 899 1023 1058 1092 1124 1192 1233 1294 1379 1404 1430 1438 1596 1751 2810 2878 2956 3001 3040 3196 3393", "to_the_nearest_spectators_Å": ["N5–H(l) 2.22", "H4–N(l) 2.46", "H3–N(l) 2.53"], "structure_Å": "C1 0.00 0.00 2.28; H2 1.04 -0.21 2.60; H3 0.31 1.09 1.25; H4 -0.58 -0.93 2.24; N5 -0.69 0.91 3.18; C6 -1.32 0.21 4.29; H7 -2.04 -0.53 3.90; H8 -1.88 0.93 4.92; H9 -0.58 -0.32 4.94; N10 0.19 1.94 3.62; H11 0.74 1.61 4.43; H12 -0.39 2.73 3.94; Ir(s) -0.01 0.06 -0.05; H(l) -2.53 1.56 2.14; N(l) -0.02 -3.03 1.08; N(l) 2.78 1.60 1.15"}}, "notes": ["(CH3)2NNH2* is bound differently on the clean face (N to 1 Ir (×2)), so the two faces' values are of unlike states."], "run_times": ["a search for a fragment's layers with the learned potential PET-MAD (136 atoms): 1,955 s on 16 vCPUs (AMD EPYC).", "anneals by molecular dynamics, and relaxations with a learned potential, and not DFT (112 atoms): 103 s on one shared H100.", "relaxations with a learned potential, and not DFT (112 atoms): 1 s on one shared H100.", "rev-vdW-DF2 relaxation of a slab in our DFT code, 5 runs (112 atoms): 80 to 98 s each on 16 vCPUs (AMD EPYC).", "rev-vdW-DF2 single point on a slab in our DFT code, with a search for lower electronic states, 4 runs (112 to 124 atoms): 55 to 1,118 s each on 16 vCPUs (AMD EPYC, Intel Xeon).", "a search for a fragment's poses with the learned potential PET-MAD (108 atoms): 702 s on 16 vCPUs (AMD EPYC).", "a search for a step's saddles with the learned potential PET-MAD, 2 runs (108 to 124 atoms): 642 to 2,643 s each on 16 vCPUs (AMD EPYC).", "a search for a fragment's poses among spectators with the learned potential PET-MAD (124 atoms): 571 s on 16 vCPUs (AMD EPYC).", "rev-vdW-DF2 search for a saddle and its ends in our DFT code, with the learned potential PET-MAD choosing the steps (124 atoms): 1,714 s on 16 vCPUs (Intel Xeon).", "r²SCAN+rVV10 single point on a slab in our DFT code, with a search for lower electronic states, 2 runs (112 to 124 atoms): 339 to 528 s each on 16 vCPUs (Intel Xeon).", "optB88-vdW single point on a slab in our DFT code, with a search for lower electronic states, 2 runs (112 to 124 atoms): 123 to 177 s each on 16 vCPUs (AMD EPYC).", "RPBE single point on a slab in our DFT code, with a search for lower electronic states, 2 runs (112 to 124 atoms): 57 to 205 s each on 16 vCPUs (AMD EPYC, Intel Xeon).", "rev-vdW-DF2 force constants of an adsorbate by finite differences in our DFT code, 2 runs (124 atoms): 1,460 to 3,582 s each on 16 vCPUs (AMD EPYC, Intel Xeon)."]}